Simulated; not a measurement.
{"formula": "AgCuF3", "space_group": "Imma", "property": "magnetic moments under pressure", "method": {"name": "r²SCAN, from cells of slightly less and more volume with the shape and atoms relaxed, at 0 K", "program": "dft", "known_error": "In our tests of r²SCAN on three strongly magnetic metals, the net moment's fall with pressure was within 12% of the measured one in two of them, but three times too small in YFe₂, and in 29 crystals whose d ln m/d ln V was 1 or more, another meta-GGA found no magnetic order in half, and typically differed by a factor of two in the rest."}, "notes": ["The remaining notes are on the crystal's structure and ground state.", "Without a U, r²SCAN can turn an insulating oxide or halide with moments into a metal.", "r²SCAN can give a metal moments that are too large, or that the real one lacks, and can choose the wrong order."], "caution": "Some of these results are doubtful; see the notes after them.", "values": {"log_moment_slope_with_log_volume": 0.03, "hydrostatic_bulk_modulus_GPa": 103}, "structure": {"cell": {"a": 5.562, "b": 7.784, "c": 5.603}, "sites": [["Ag", "4e", 0, 0.25, 0.4951], ["Cu", "4a", 0, 0, 0], ["F", "4e", 0, 0.25, 0.9188], ["F", "8g", 0.25, 0.0427, 0.25]], "relaxed_in": "r²SCAN", "starting_structure": "a calculated one from the Alexandria database"}, "ground_state": {"method": "r²SCAN", "program": "dft", "energy_above_hull_meV_per_atom": 24, "magnetic_order": "ferromagnetic"}, "notes_on_the_results": {"notes": ["With 2% less and more volume (steps of 0.02 in ln V), and the shape and atoms relaxed, in the same magnetic order, the pressure changes by +2.15 and −1.96 GPa, which is a bulk modulus of 103 GPa. Each 1% of volume changes a by 0.42%, b by 0.43% and c by 0.16%.", "The integral of the spin density's size, which is 0.21 μB per atom, changes by −0.05% when squeezed and by +0.05% when stretched, so d ln m/d ln V is 0.03. The net moment doesn't change.", "A small strain leads to a lower energy, so the structure may be unstable, and these results are for it with its symmetry kept.", "The remaining notes are on the crystal's structure and ground state.", "The crystal lies 24 meV per atom above another structure of this formula, one from the Materials Project in space group P-1."]}, "run_times": {"this_property": ["r²SCAN relaxation in a fixed cell, 8 runs (10 atoms, 9×9×9 k-mesh, spin-polarised): from 21 s (1 step) to 32 s (3 steps) on 16 vCPUs (Intel Xeon), summing to 3.7 min."]}}